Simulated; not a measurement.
{"formula": "CaBi2HfO6", "space_group": "R3", "property": "point defect", "of": {"defect": "Sn on Bi's site", "site": ["Bi", "3a", 0, 0, 0.7148]}, "method": {"name": "r²SCAN supercell at one k-point, searched from several starting structures in PBEsol, relaxed in VASP, given its energies by single points in our DFT code, corrected for its size, and set against HSE06's band edges", "program": "VASP 6.6.1 for the supercells' structures, with our DFT code for their energies, our DFT code for the band edges and the permittivity, and pydefect 0.10.1 for the correction", "known_error": "Twenty donors' levels were 0.15 eV from measured ones on average, but the seven deeper than 0.1 eV were 0.4 off and the worst 1.4; formation energies were 0.5 eV off for Schottky and Frenkel pairs, nearly all in halides, and a like calculation of neutral oxygen vacancies was 0.8 eV off. All those tests but the oxygen vacancies' had VASP's energies for the supercells, and not our DFT code's. The cells weren't relaxed again in our DFT code, which would usually change the energies only slightly."}, "notes": ["Only the nearest neighbours are listed, so longer bonds may be left out. In such a compound of Bi, HSE06's gap may be too wide as well as too narrow, and the levels' depths err with it. The edges' error also passes into the formation energies of charged states, and of those with a shallow or localised carrier.", "The remaining notes are on the crystal's structure and ground state.", "With spin–orbit coupling a gap in r²SCAN is usually too narrow, so it needn't be nearer the real one than the gap without."], "caution": "Some of these results are doubtful; see the notes after them.", "values": {"host_band_gap_eV": 4.29, "stable_charges": [1, -1], "transition_levels": [{"charges": "+1/-1", "above_valence_band_eV": 2.29, "below_conduction_band_eV": 1.99}], "formation_energy_with_fermi_level_at_valence_band_top_eV": {"+1": -0.77, "0": 2.1, "-1": 3.81}, "formation_energy_with_fermi_level_in_mid_gap_eV": 1.37, "growth_for_these_energies": {"favours_the_defect": "most", "chemical_potentials_from_elements_at_0_K_eV": {"Sn": -1.5, "Bi": 0.0}, "in_equilibrium_with": ["the phases into which the crystal would decompose, in its place", "elemental Bi", "solid Bi₂O₃ from the Materials Project", "solid Bi₂Sn₂O₇ from OQMD"]}}, "structure": {"cell": {"a": 5.913, "c": 14.847}, "sites": [["Ca", "3a", 0, 0, 0], ["Bi", "3a", 0, 0, 0.2172], ["Bi", "3a", 0, 0, 0.7148], ["Hf", "3a", 0, 0, 0.5053], ["O", "9b", 0.0123, 0.4195, 0.78], ["O", "9b", 0.0284, 0.7519, 0.6079]], "relaxed_in": "r²SCAN", "starting_structure": "a calculated one from the Alexandria database"}, "ground_state": {"method": "r²SCAN", "program": "our DFT code", "energy_above_hull_meV_per_atom": 54, "magnetic_order": "none"}, "notes_on_the_results": {"notes": ["Charges from +1 to −1 were calculated, in a supercell of 60 atoms whose images lie 10.3 Å apart. There, at one mean-value k-point, away from Γ, VASP relaxed ten defect structures with PBEsol, and then, with r²SCAN, the best at each charge that the defect held. A relaxation stops, often at its first step in the second functional, once it is predicted to gain under 4 meV more in the first or 8 meV in the second, and that gain is counted. One that runs out of steps may have up to 50 meV left. The size correction (after Kumagai and Oba) uses a static permittivity of 24 to 36 by axis. Of two sites it is on the one that is lowest at a charge of −1, by 0.20 eV in PBEsol. Its other charges were started only there, and on another site its levels may differ.", "Aligned by the mean electrostatic potential, HSE06's valence-band top lies 0.50 eV below r²SCAN's, and its conduction-band bottom 0.19 eV above r²SCAN's, whose gap is 3.59 eV with the supercell's settings. These values leave out spin–orbit coupling, which narrows the ground state's gap by 0.59 eV. Unless it is said below, a deep level stays put while those edges move, so its depth changes by that edge's shift.", "The formation energies and levels are from single points in our DFT code with r²SCAN, at the same k-point, on the structures that VASP relaxed: the perfect cell's and the defect's at charges of +1, 0 and −1. The elements' energies are our DFT code's too, as the chemical potentials are. The structures, the spins and the orbitals that decide which states count are VASP's. So are r²SCAN's own gap and band edges above.", "The level (+1/−1) takes more than one electron at once (negative U), and there the charge 0 lies 0.58 eV higher.", "At a charge of −1, it has 6 O at 2.23 to 2.80 Å, where Bi had 6 O at 2.22 to 2.63 Å. At a charge of +1, it has 6 O at 2.15 Å, where Bi had 6 O at 2.22 to 2.63 Å.", "These energies put the crystal 54 meV per atom above its competing phases of other formulas, so it is taken as level with them, which narrows the chemical potentials' range or fixes them.", "O₂ is taken as no richer than at 1000 K and 1 bar, and all else is at 0 K. With the Fermi level less than 0.77 eV above the valence-band top, or less than 0.47 eV below the conduction-band bottom, its energy is below zero, so it would form until it had pushed the Fermi level back. No growth is in equilibrium with so unstable a crystal. Its own atoms' chemical potentials are on average 0.05 eV higher than those that are used, and one element's may be many times that, which would shift the formation energies, but not the levels.", "The remaining notes are on the crystal's structure and ground state.", "Without spin–orbit coupling, a wide gap in r²SCAN of an oxide of Bi is typically within about 10% of the measured edge of absorption."]}, "run_times": {"this_property": ["Our DFT code, r²SCAN single point (10 atoms, 4×4×4 k-mesh): 7 s on 4 vCPUs (AMD EPYC).", "Our DFT code, HSE06 single point with band energies (10 atoms, 50 k-points, bands at 2 k-points): 36 s on 16 vCPUs (AMD EPYC).", "Our DFT code, r²SCAN single point with band energies (10 atoms, 5×5×5 k-mesh, bands at 4 k-points): 10 s on 4 vCPUs (AMD EPYC).", "Our DFT code, r²SCAN DFPT Γ-point phonons, permittivity and Born charges with their ground state (10 atoms, 4×4×4 k-mesh, further k-points of its own for the field's response): 26 s on 16 vCPUs (AMD EPYC).", "pydefect, finite-size charge corrections, 9 runs: 2 to 3 s each on 4 vCPUs (AMD EPYC), summing to 26 s.", "Our DFT code, r²SCAN single point, 4 runs (60 atoms, 1 k-point): from 55 s to 3.5 min (spin-polarised) on 4 vCPUs (Intel Xeon), summing to 8.2 min.", "Its runs, timed or not, include those on the perfect crystal, and any on an element, but not those behind its hull of competing phases."]}}